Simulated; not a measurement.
{"series": "A molecule parts over two of the surface's atoms (the etchant: Br₂; the proton's relay: none; the surface: bare GaAs(110); the atoms to which its halves are drawn: Ga and As; the earlier steps' gas: Br₂)", "what_changes": "the number of earlier steps on that atom", "about": "These values are gathered from the members' own records, and the series may have further members that aren't given here. A pair of members is compared in the methods that have both. The methods disagree on it if two put it in opposite orders, each by more than any stated margin, and it's otherwise too close to tell if one is within that margin. Signs are counted likewise. A percentage is null where the mean size is within the margin. Agreement between methods doesn't show that they're right.", "quantities": [{"quantity": "the adsorption energy, in eV", "methods_and_checks": ["Plane-wave PAW DFT on slabs in VASP 6.6.1, with no zero-point terms. A learned potential proposed the structures, r²SCAN+rVV10 converged them, and any other method is a single point on those. This sort of step hasn't been checked against measurements. Where 17 saddles from the same search were set against experiments, mostly for small molecules on silicon and metals, r²SCAN+rVV10's energy from the gas was off by 0.38 eV on average (70% of their mean size), and too low in 16. These checks, and any counts of repeated searches, are from calculations in our DFT code, another code. The quickest 26 of 28 steps that were searched afresh in both codes had the same sort of outcome, though in one a search found only a part of the path. Their r²SCAN+rVV10 barriers and other energies differed by a mean 0.018 eV (under 2%), and by at most 0.05 eV but for two reaction energies (0.13 and 0.28 eV), whose searches probably found different products. The other 2 weren't compared. RPBE has no dispersion term, so can put a state that dispersion binds, as it does a large adsorbed molecule, far too high. The methods' agreement is therefore also counted without it."]}, {"quantity": "the reaction energy, in eV", "methods_and_checks": ["Plane-wave PAW DFT on slabs in VASP 6.6.1, with no zero-point terms. A learned potential proposed the structures, r²SCAN+rVV10 converged them, and any other method is a single point on those. This sort of step hasn't been checked against measurements. Where 17 saddles from the same search were set against experiments, mostly for small molecules on silicon and metals, r²SCAN+rVV10's energy from the gas was off by 0.38 eV on average (70% of their mean size), and too low in 16. These checks, and any counts of repeated searches, are from calculations in our DFT code, another code. The quickest 26 of 28 steps that were searched afresh in both codes had the same sort of outcome, though in one a search found only a part of the path. Their r²SCAN+rVV10 barriers and other energies differed by a mean 0.018 eV (under 2%), and by at most 0.05 eV but for two reaction energies (0.13 and 0.28 eV), whose searches probably found different products. The other 2 weren't compared. RPBE has no dispersion term, so can put a state that dispersion binds, as it does a large adsorbed molecule, far too high. The methods' agreement is therefore also counted without it."], "members": [{"member": "1", "note": "Its own record lists a doubt. On its path the gas has already split at other atoms by the path's start, at -2.26 eV in r²SCAN+rVV10, and the way on to the named cation is uphill. In its path's product the new halogen also bridges to a second cation, Ga50. Its path ends as *GaBr–Br + Br (on 1 As), where Br63 is shared with Ga50.", "r²SCAN+rVV10": -1.72, "HSE06-D3(BJ)": -1.71, "rev-vdW-DF2": -1.7, "RPBE": -0.85}, {"member": "2", "note": "Its own record lists a doubt. In its path's product the new halogen also bridges to a second cation, Ga53. Its path ends as *GaBr₂–Br + Br (on 1 As), where Br65 is shared with Ga53.", "r²SCAN+rVV10": -2.93, "HSE06-D3(BJ)": -3.01, "rev-vdW-DF2": -2.8, "RPBE": -1.98}], "agreement": {"margin": 0.03, "all methods but RPBE": {"on_each_member's_sign": {"agree": 2, "disagree": 0}, "on_each_pair's_order": {"agree": 1, "disagree": 0}}, "all methods": {"on_each_member's_sign": {"agree": 2, "disagree": 0}, "on_each_pair's_order": {"agree": 1, "disagree": 0}}, "HSE06-D3(BJ) against r²SCAN+rVV10": {"on_each_member's_sign": {"agree": 2, "disagree": 0}, "on_each_pair's_order": {"agree": 1, "disagree": 0}, "mean_difference": -0.035, "mean_absolute_difference_as_percent_of_the_mean_size": 1.9, "mean_absolute_difference_in_changes_between_members_as_percent_of_their_mean_size": 7.4}, "rev-vdW-DF2 against r²SCAN+rVV10": {"on_each_member's_sign": {"agree": 2, "disagree": 0}, "on_each_pair's_order": {"agree": 1, "disagree": 0}, "mean_difference": 0.075, "mean_absolute_difference_as_percent_of_the_mean_size": 3.2, "mean_absolute_difference_in_changes_between_members_as_percent_of_their_mean_size": 9.1}, "RPBE against r²SCAN+rVV10": {"on_each_member's_sign": {"agree": 2, "disagree": 0}, "on_each_pair's_order": {"agree": 1, "disagree": 0}, "mean_difference": 0.91, "mean_absolute_difference_as_percent_of_the_mean_size": 39.1, "mean_absolute_difference_in_changes_between_members_as_percent_of_their_mean_size": 6.6}}}]}